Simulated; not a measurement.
{"formula": "Y2In3PuTe6", "space_group": "C2/m", "property": "orbital make-up of the electronic states", "method": {"name": "r²SCAN+rVV10, with Löwdin's projections of the states", "program": "our DFT code", "known_error": "In our tests on 61 crystals, our DFT code and VASP agreed within 0.05 eV on a centre and 1 point on a share nine times in ten, but another choice of orbitals often changes a share by 10 to 60% of itself, and typically moves a centre by 0.1 eV, or by 0.3 for an early metal's d and 0.7 for a metal's p."}, "notes": ["Our DFT code projects the states on free atoms' orbitals, made orthogonal by Löwdin's method, and our own script averages over energy, so counts and shares are approximate.", "A shell's centre is the mean energy of the middle 80% of its filled states, over all its element's atoms, and its marks are the means around their 10% and 90% points. Its count includes its share of the bonds, so a formally empty shell has one too.", "In reality the 5f states of Pu are much changed by spin–orbit coupling and by correlation, which are left out, so their figures are only a rough guide.", "The shares of the highest filled and the lowest empty state are means over any states that are degenerate with them. Those within 0.3 eV can differ, since a flatter band nearby can outweigh that state.", "The rest of the states lies in shells that aren't named, such as most elements' outer s, or in no orbital, as between the atoms. Most metals' empty p shells aren't projected on, so their neighbours' counts and shares take in part of that weight.", "The d shells of Y and Pu are wide enough to take in part of the neighbours' states, so their weight in the filled states can be too high.", "These states are calculated without spin–orbit coupling, which would split In 5p and Te 5p.", "The remaining notes are on the crystal's structure and ground state.", "A partly filled 5f shell has several states in r²SCAN, and a calculation can end in one that is up to 0.1 eV per atom above the lowest, with another gap and another ranking of the magnetic orders.", "r²SCAN+rVV10 can choose the wrong magnetic order, or give one to a crystal that really has none."], "caution": "The crystal's structure or ground state is in some doubt; see the notes after the results.", "structure": {"cell": {"a": 7.661, "b": 13.212, "c": 8.368, "beta": 107.65}, "sites": [["Y", "4g", 0, 0.1669, 0], ["In", "2c", 0, 0, 0.5], ["In", "4h", 0, 0.3339, 0.5], ["Pu", "2b", 0, 0.5, 0], ["Te", "4i", 0.2347, 0, 0.2222], ["Te", "8j", 0.2443, 0.3307, 0.2238]], "relaxed_in": "r²SCAN+rVV10", "starting_structure": "a calculated one from the Alexandria database"}, "values": {"filled_shells": {"Y 4d": {"electrons_per_atom": 1.9, "centre_eV": null, "lower_mark_eV": null, "upper_mark_eV": -1.1}, "In 5s": {"electrons_per_atom": 1.9, "centre_eV": -3.71, "lower_mark_eV": -5.7, "upper_mark_eV": -0.9}, "In 5p": {"electrons_per_atom": 1.1, "centre_eV": null, "lower_mark_eV": null, "upper_mark_eV": -2.2}, "Pu 6d": {"electrons_per_atom": 2.1, "centre_eV": null, "lower_mark_eV": null, "upper_mark_eV": -1.4}, "Pu 5f": {"electrons_per_atom": 5.4, "centre_eV": -1.15, "lower_mark_eV": -2.2, "upper_mark_eV": -0.6}, "Te 5s": {"electrons_per_atom": 1.7, "centre_eV": -11.29, "lower_mark_eV": -11.7, "upper_mark_eV": -9.9}, "Te 5p": {"electrons_per_atom": 4.5, "centre_eV": -2.85, "lower_mark_eV": -4.7, "upper_mark_eV": -1.5}}, "shares_within_0.3_eV_of_the_valence_band_top_percent": {"Pu 5f": 39, "Te 5p": 29, "In 5s": 20, "Y 4d": 4, "Te 5s": 2, "In 5p": 2, "Pu 6d": 2, "the rest": 1}, "shares_within_0.3_eV_of_the_conduction_band_bottom_percent": {"Pu 5f": 82, "Te 5p": 9, "Y 4d": 4, "In 5p": 2, "In 5s": 2, "the rest": 1}, "shares_of_the_highest_filled_state_percent": {"Pu 5f": 76, "Te 5p": 12, "In 5s": 8, "In 5p": 1, "Te 5s": 1, "Y 4d": 1, "the rest": 1}, "shares_of_the_lowest_empty_state_percent": {"Pu 5f": 87, "Te 5p": 7, "In 5p": 3, "Y 4d": 2, "In 5s": 1, "the rest": 1}}, "ground_state": {"method": "r²SCAN+rVV10", "program": "our DFT code", "energy_above_hull_meV_per_atom": 32, "magnetic_order": "antiferromagnetic"}, "notes_on_the_results": {"notes": ["Part of Y 4d lies far down, among the s bands, which pull its lower mark down to −9.3 eV, and can pull its centre too, which comes out at −3.13 eV, so neither is given as a value.", "Part of In 5p lies far down, among the s bands, which pull its lower mark down to −11.3 eV, and can pull its centre too, which comes out at −4.62 eV, so neither is given as a value.", "Part of Pu 6d lies far down, among the s bands, which pull its lower mark down to −11.3 eV, and can pull its centre too, which comes out at −4.23 eV, so neither is given as a value.", "Energies are from the valence-band top, and states are counted down to −12 eV, or −17 for Y 4d, In 5s, In 5p, Pu 6d, Te 5s and Te 5p. A shell may have gaps between its marks, so its centre is a mean and needn't be a level. Weight in a distant band can pull a mark far out, and the centre too.", "The remaining notes are on the crystal's structure and ground state.", "The ground state's moments on plutonium are the spins alone, without the orbital moments that spin–orbit coupling brings. The real moments on plutonium, and their order, may be quite different, or they may vanish.", "The ground state's band edges weren't searched for again with spin–orbit coupling, so its gap with that may be too wide.", "In r²SCAN+rVV10, a gap as narrow as this crystal's is often half the real one, or less."]}, "run_times": {"this_property": ["Our DFT code, r²SCAN+rVV10 single point with density of states (24 atoms, 36 k-points, 288-point k-mesh for the density of states, spin-polarised): 8.6 min on 16 vCPUs (Intel Xeon)."]}}